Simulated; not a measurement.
{"formula": "CdF2", "space_group": "Fm-3m", "property": "the elastic constants, and the bulk, shear and Young's moduli", "method": {"name": "small strains, starting from the crystal as relaxed in optB86b-vdW", "program": "VASP 6.6.1", "run_in": "optB86b-vdW", "as_run": ["VASP strained the relaxed crystal, in optB86b-vdW."], "in_general": "The cell is strained slightly along each independent direction, its atoms are relaxed, and the elastic constants are read from the stresses, in the ground state's own method and magnetic order. The moduli are Hill's means for a dense polycrystal at 0 K. They say how a perfect crystal gives at first, and nothing of when it yields or breaks. Our DFT code, VASP or ABINIT gives the forces and stresses, and our own scripts fit the constants to them. Outside our DFT code they also relax the atoms, and they correct VASP's stress for its cutoff."}, "notes": ["VASP strained the relaxed crystal, in optB86b-vdW."], "values": {"bulk_modulus_in_GPa": 105, "shear_modulus_in_GPa": 30, "Young's_modulus_in_GPa": 83}, "structure": {"cell": {"a": 5.418}, "sites": [["Cd", "4a", 0, 0, 0], ["F", "8c", 0.25, 0.25, 0.25]], "relaxed_in": "optB86b-vdW", "starting_structure": "a measured one from the Crystallography Open Database"}, "notes_on_the_results": {"notes": ["Elastic constants in GPa (atoms relaxed under strains of about 1%): C₁₁ = 177, C₁₂ = 68.8, C₄₄ = 20.0.", "A polycrystal, by Hill's mean: bulk modulus 105 GPa, shear modulus 30.1 GPa, Young's modulus 82.5 GPa, Poisson's ratio 0.37."]}, "run_times": {"this_calculation": ["The learned potential PET-OMat, finite-difference Hessian to precondition DFT's relaxation, 2 runs (3 atoms): 10 to 11 s each on 4 vCPUs (AMD EPYC).", "VASP, optB86b-vdW relaxation in a fixed cell for the elastic constants, 2 runs (3 atoms, 432 k-points, 2 steps): 26 to 37 s each on 16 vCPUs (AMD EPYC).", "Together these used 18 vCPU-minutes."]}}